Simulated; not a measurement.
{"title": "Further dissociation, on bare Co(0001): first Ti(NMe₂)₄ dissociates at its bond to NMe₂; and in this step the fragment gives NMe₂ to the face", "sort": "further dissociation", "process": "Steps of this sort occur in chemical vapour and atomic layer deposition. These molecules and this surface are one of many combinations that were calculated for comparison, and need not be a working process.", "equation": "Ti(NMe₂)₃* → Ti(NMe₂)₂* + NMe₂*", "notation": "A star marks what is bound to the surface. NMe₂ is dimethylamido.", "surface": "bare Co(0001), carrying the product of Ti(NMe₂)₄ → Ti(NMe₂)₃* + NMe₂*. Its Ti atom is bonded to three Co of the face's own", "molecules": ["Ti(NMe₂)₄, tetrakis(dimethylamido)titanium (TDMAT)"], "series": [{"series": "on several surfaces: first Ti(NMe₂)₄ dissociates at its bond to NMe₂; and in this step the fragment gives NMe₂ to the face", "what_changes": "the surface", "here": "bare Co(0001)"}, {"series": "on bare Co(0001): first TiL₄ dissociates at its bond to L; and in this step the fragment gives L to the face", "what_changes": "the ligand L", "here": "NMe₂"}, {"series": "on bare Co(0001): Ti(NMe₂)₄ loses one NMe₂ after another, the first as it arrives from the gas", "what_changes": "the number of ligands already lost", "here": 1}], "method": {"slab": "The slab was cut from the bulk crystal, with 4 atomic layers. The lowest 2 are held at the bulk's places. The cell has r²SCAN+rVV10's own lattice constants. For this record DFT relaxed all but the 32 held atoms of the slab's 101 (Co₆₄TiC₈H₂₄N₄), in a periodic cell of 9.85 by 9.85 Å at 120° (0.84 nm²) that is 25 Å high.", "dft": "Plane-wave PAW DFT in our DFT code, with a cutoff of 510 eV (around which the plane waves fade out), a 3×3 mesh of k-points shifted from Γ by 0.5 and 0.5 of a step, Gaussian smearing of 0.2 eV and a dipole correction. Structures were converged on r²SCAN+rVV10's own forces, to 0.03 eV/Å unless a doubt says otherwise, by our optimiser, in which a learned potential only chooses the next point. Each energy is then a single point with a search for lower electronic states, magnetic ones included. That search keeps the metal's magnetic order.", "search": "Paths were searched with the potential PET-OMat (PET-OMat-S 1.0, learned from PBE with spin), with D3(BJ) added. From 9 choices of reacting atoms it relaxed 193 poses with the bonds half made, tried to climb from 20 of them to saddles, and drove the bonds from 20 other starts, and found 20 paths, repeats included. The choices were of these sorts: towards a Co atom bonded to nine Co, one N and one Ti; towards a Co atom bonded to nine Co; towards a Co atom bonded to nine Co and one Ti. A second learned potential made 136 further searches for saddles. The path that is given began as the second potential's proposal. One of the lowest paths was then tried in DFT. Each saddle has a negative curvature in DFT, and was followed down on both sides. A lower path, or another reaction altogether, may exist.", "zero_point_terms": "They are harmonic, from the vibrations of 15 atoms at and around the reacting bonds, with all the others held. Each is for r²SCAN+rVV10's own states, and needn't suit a method whose value is between others.", "warnings": "The optimiser's points go through the program's interface for dynamics, which can warn of a trajectory's energy whenever the search jumps to an unrelated structure. A real change of electronic state at a given structure shows against its single point, and is then listed as a doubt."}, "known_errors": ["This sort of step hasn't been checked against measurements. Where 17 of our saddles' energies from the gas were set against experiments, mostly for small molecules on silicon and metals, r²SCAN+rVV10 was off by 0.38 eV on average (70% of their mean size), and too low in 16. On the same structures the error was 0.30 eV (55%) in rev-vdW-DF2, 0.28 eV (51%) in RPBE.", "In 97 random steps of this kind, searched with one potential, a second search with twice the tries found a path more than 0.1 eV lower, or one with no barrier, in 16, where barriers averaged 0.9 eV. Three slower ones hadn't ended, and neither search can find a mechanism that wasn't among its routes.", "On our structures, mostly of non-metals, VASP's single points repeated 133 of r²SCAN+rVV10's barriers to 0.008 eV on average (1% of their mean size), and 159 reaction energies to 0.012 eV (1%). A finer k-mesh moved such values by under 0.01 eV on average (under 1%), and by 0.17 eV at most.", "Energies are electronic ones, extrapolated to no smearing, with no zero-point, thermal or entropy terms and no spin–orbit coupling. They hold for this slab and coverage, and the slab's size wasn't varied for this case."], "doubts": ["Some of these results are doubtful; see the notes after them."], "reacting_bonds": {"site_and_mechanism": "towards a Co atom bonded to nine Co", "bonds_to_break": ["Ti65–N94"], "pairs_that_the_search_drew_together": ["N94–Co54"]}, "outcome": "One saddle was found on the path.", "values": [{"quantity": "barrier", "definition": "The energy of the saddle less that of the surface before the step. The path itself starts 0.41 eV above the latter, and no barrier between those two was calculated.", "eV": {"r²SCAN+rVV10": 1.09, "rev-vdW-DF2": 1.01, "RPBE": 1.28}, "agreement": "The slab's 2 methods with dispersion span 0.08 eV, or 7% of r²SCAN+rVV10's value.", "zero_point_term_to_add_eV": {"r²SCAN+rVV10": -0.02}}, {"quantity": "reverse barrier", "definition": "The energy of the saddle less that of the path's end.", "eV": {"r²SCAN+rVV10": 0.38, "rev-vdW-DF2": 0.39, "RPBE": 0.3}, "agreement": "The slab's 2 methods with dispersion span 0.01 eV, or 3% of r²SCAN+rVV10's value.", "zero_point_term_to_add_eV": {"r²SCAN+rVV10": -0.01}}, {"quantity": "reaction energy", "definition": "The energy of the path's end less that of the surface before the step. It's negative where the step releases energy. The product is the minimum in which this path ends, and may not be the lowest.", "eV": {"r²SCAN+rVV10": 0.7, "rev-vdW-DF2": 0.62, "RPBE": 0.98}, "zero_point_term_to_add_eV": {"r²SCAN+rVV10": -0.01}}], "rate_constants": {"about": "log₁₀ of rates in s⁻¹ over one saddle at one site, by harmonic transition-state theory. Each takes its method's energies, and r²SCAN+rVV10's quantum vibrations of the atoms that the zero-point terms cover, with those under 50 cm⁻¹ raised to that. The spread is that of the methods with dispersion. It isn't the whole error, since tunnelling, other paths, anharmonic motion and the other atoms' entropy are left out. None is given where a barrier is too low for the theory, or from a molecule that the method binds by under 3kT. They haven't been checked against measurements, and aren't rates of growth or etching.", "tables": [{"of": "From the surface before the step over the saddle.", "rates": [{"celsius": 100, "log10_per_second": {"r²SCAN+rVV10": -2.0, "rev-vdW-DF2": -1.1, "RPBE": -4.6}, "spread_in_decades": 0.9}, {"celsius": 200, "log10_per_second": {"r²SCAN+rVV10": 1.0, "rev-vdW-DF2": 1.8, "RPBE": -1.0}, "spread_in_decades": 0.8}, {"celsius": 300, "log10_per_second": {"r²SCAN+rVV10": 3.0, "rev-vdW-DF2": 3.7, "RPBE": 1.3}, "spread_in_decades": 0.7}, {"celsius": 400, "log10_per_second": {"r²SCAN+rVV10": 4.4, "rev-vdW-DF2": 5.0, "RPBE": 3.0}, "spread_in_decades": 0.6}]}, {"of": "Backwards from the path's end over the saddle.", "rates": [{"celsius": 100, "log10_per_second": {"r²SCAN+rVV10": 7.5, "rev-vdW-DF2": 7.4, "RPBE": 8.6}, "spread_in_decades": 0.1}, {"celsius": 200, "log10_per_second": {"r²SCAN+rVV10": 8.6, "rev-vdW-DF2": 8.5, "RPBE": 9.5}, "spread_in_decades": 0.1}, {"celsius": 300, "log10_per_second": {"r²SCAN+rVV10": 9.3, "rev-vdW-DF2": 9.3, "RPBE": 10.1}, "spread_in_decades": 0.0}, {"celsius": 400, "log10_per_second": {"r²SCAN+rVV10": 9.8, "rev-vdW-DF2": 9.8, "RPBE": 10.5}, "spread_in_decades": 0.0}]}]}, "notes": ["A separate search over sites and conformers found no product of this equation alone that lies more than 0.05 eV below this path's."], "states": {"about": "All of these are r²SCAN+rVV10's, unless a key names another method. An atom's number is its place in the cell, and a bonded neighbour is any atom within about 1.3 times the sum of the covalent radii, which at a saddle can be a mere contact. Energies count from the surface before the step, with any arriving gas far away. An imaginary wavenumber is from DFT's curvature along a direction that the optimiser's model gave, so its size is a lower limit. Atoms' moments are Hirshfeld's. A d band's centre is taken from 10 eV below the Fermi level to 5 eV above. The dipole is the whole cell's, and is positive where its positive end is on top.", "in_order": [{"state": "the surface before the step", "is": "a minimum", "energy_eV": 0.0, "lengths_Å": {"Ti65–N94": 1.91, "N94–Co54": 3.79}, "bonded_neighbours_Å": {"Co54": "9 Co at 2.38 to 2.51", "Ti65": "N94 1.91, N85 1.93, N67 2.03, Co50 2.51, Co61 2.73, Co62 3.11", "N94": "C95 1.44, C93 1.45, Ti65 1.91"}, "bader_charges_e": {"Co54": -0.01, "Ti65": 1.86, "N94": -1.21}, "moments_muB": {"cell": 114.46, "Co54": 1.81, "Ti65": -0.3, "N94": 0.0}, "work_function_eV": 3.24, "d_band_centres_from_the_fermi_level_eV": {"Co54": -1.82, "Ti65": 0.79}, "cell's_moment_by_method_muB": {"r²SCAN+rVV10": 114.5, "rev-vdW-DF2": 105.3, "RPBE": 106.4}, "dipole_e_Å": 0.89}, {"state": "the path's start", "is": "a minimum", "energy_eV": 0.41, "lengths_Å": {"Ti65–N94": 2.06, "N94–Co54": 2.17}, "other_bonds_since_the_reactants": "Co54–Ti65 formed"}, {"state": "the saddle", "is": "a saddle", "energy_eV": 1.09, "lengths_Å": {"Ti65–N94": 2.85, "N94–Co54": 1.92}, "imaginary_wavenumber_per_cm": 111, "bonded_neighbours_Å": {"Co54": "N94 1.92, 9 Co at 2.45 to 2.64, Ti65 2.80", "Ti65": "N85 1.96, N67 2.04, Co50 2.33, Co49 2.56, Co54 2.80, Co61 2.81", "N94": "C95 1.46, C93 1.46, Co54 1.92"}, "bader_charges_e": {"Co54": 0.17, "Ti65": 1.62, "N94": -1.13}, "moments_muB": {"cell": 114.08, "Co54": 1.76, "Ti65": -0.9, "N94": 0.15}, "work_function_eV": 3.25, "dipole_e_Å": 0.89, "other_bonds_since_the_reactants": "Co49–Ti65 formed"}, {"state": "the path's end", "is": "a minimum", "energy_eV": 0.7, "lengths_Å": {"Ti65–N94": 3.74, "N94–Co54": 2.05}, "bonded_neighbours_Å": {"Co54": "N94 2.05, 9 Co at 2.45 to 2.63, Ti65 3.03", "Ti65": "N85 1.94, N67 1.99, Co50 2.41, Co49 2.42, Co61 2.64, Co54 3.03, C68 2.60", "N94": "C93 1.46, C95 1.47, Co59 1.98, Co54 2.05"}, "bader_charges_e": {"Co54": 0.17, "Ti65": 1.61, "N94": -1.11}, "moments_muB": {"cell": 113.91, "Co54": 1.8, "Ti65": -0.83, "N94": 0.07}, "work_function_eV": 3.14, "dipole_e_Å": 0.94, "other_bonds_since_the_reactants": "Co49–Ti65, Co54–Ti65 and Co59–N94 formed"}]}, "structures": {"about": "Positions in Å of the reacting groups and the atoms that hold them, with the vacuum along +z. The slab is periodic in its plane, so two bonded atoms may be printed a cell apart. The minima and saddles are r²SCAN+rVV10's.", "the path's start": "Co49 1.25 0.73 11.93; Co50 -0.08 2.86 11.91; Co54 2.37 2.86 12.41; Co59 3.69 4.97 11.98; Co61 -1.16 0.64 12.30; Ti65 -0.07 2.39 14.16; N67 -0.69 0.45 14.33; C68 0.35 -0.45 14.82; N85 -1.31 3.07 15.46; C93 2.64 2.43 15.43; N94 1.81 3.17 14.48; C95 1.87 4.59 14.86", "the saddle": "Co49 1.27 0.71 11.96; Co50 -0.04 2.89 11.97; Co54 2.44 2.88 12.27; Co59 3.67 4.99 12.03; Co61 -1.22 0.66 12.22; Ti65 0.48 1.96 14.05; N67 -1.07 0.64 14.23; C68 -0.54 -0.53 14.94; N85 0.44 2.50 15.93; C93 4.09 3.20 14.75; N94 2.86 3.52 14.04; C95 2.22 4.63 14.73", "the path's end": "Co49 1.28 0.71 11.99; Co50 -0.03 2.86 12.00; Co54 2.43 2.90 12.26; Co59 3.68 4.99 12.11; Co61 -1.26 0.63 12.17; Ti65 0.33 1.62 14.03; N67 -1.26 0.44 14.24; C68 -0.55 -0.68 14.86; N85 0.70 2.15 15.86; C93 4.19 3.50 14.64; N94 3.15 4.06 13.78; C95 2.23 4.79 14.65"}, "notes_on_the_results": {"doubts": ["The path's start lies 0.41 eV above the surface before the step. No path up to it was converged, so a higher saddle may lie there."]}, "run_times": ["search for the lowest product with the learned potential PET-OMat and D3(BJ), 2 runs (101 atoms): 391 to 463 s each on 16 vCPUs (AMD EPYC).", "first guesses at the step's saddles with the learned potential PET-OMat and D3(BJ), 2 runs (101 atoms): 293 to 417 s each on 16 vCPUs (AMD EPYC, Intel Xeon).", "relaxations with a learned potential, and not DFT, 2 runs (101 atoms): 26 to 68 s each on one shared H100.", "checks of the proposed structures with the learned potential PET-OMat and D3(BJ), 3 runs (101 atoms): 28 to 89 s each on 8 vCPUs (AMD EPYC).", "r²SCAN+rVV10 relaxation in our DFT code, with the learned potential PET-OMat choosing the steps, 10 runs (64 to 101 atoms): 420 to 5,050 s each on 16 vCPUs (AMD EPYC, Intel Xeon).", "r²SCAN+rVV10 single point in our DFT code, with a search for lower electronic states, 13 runs (64 to 101 atoms): 389 to 1,621 s each on 16 vCPUs (AMD EPYC, AMD EPYC 9755, Intel Xeon, Intel Xeon 6975P-C).", "r²SCAN+rVV10 relaxation of a molecule in our DFT code, with the learned potential PET-MAD choosing the steps (37 atoms): 38 s on 16 vCPUs (AMD EPYC).", "r²SCAN+rVV10 single point of a molecule in our DFT code, with a search for lower electronic states (37 atoms): 40 s on 16 vCPUs (AMD EPYC).", "search for the step's paths with the learned potential PET-OMat and D3(BJ) (101 atoms): 3,232 s on 16 vCPUs (AMD EPYC).", "searches for saddles and their ends with a learned potential, and not DFT, 3 runs (101 atoms): 28 to 391 s each on one shared H100.", "turning groups about their bonds, with no energies: 3 s on 4 vCPUs (AMD EPYC).", "r²SCAN+rVV10 search for saddles and their ends in our DFT code, with the learned potential PET-OMat choosing the steps (101 atoms): 2,541 s on 16 vCPUs (AMD EPYC).", "rev-vdW-DF2 single point in our DFT code, with a search for lower electronic states (101 atoms): 232 s on 16 vCPUs (AMD EPYC).", "RPBE single point in our DFT code, with a search for lower electronic states (101 atoms): 190 s on 16 vCPUs (AMD EPYC).", "rev-vdW-DF2 single points on 2 structures in our DFT code, with a search for lower electronic states (101 atoms): 430 s on 16 vCPUs (AMD EPYC).", "RPBE single points on 2 structures in our DFT code, with a search for lower electronic states (101 atoms): 618 s on 16 vCPUs (Intel Xeon).", "r²SCAN+rVV10 force constants by finite differences in our DFT code, 3 runs (101 atoms): 4,313 to 4,723 s each on 16 vCPUs (AMD EPYC)."]}